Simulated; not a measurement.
{"formula": "Cs2Na3Cl5", "space_group": "Immm", "property": "spin–orbit splittings at the band edges", "method": {"name": "r²SCAN with spin–orbit coupling", "program": "dft", "known_error": "In our tests on 11 semiconductors with no atom heavier than tellurium, r²SCAN's split-off energies were typically 5% under the measured ones (in Carrier and Wei, arXiv:cond-mat/0403409), while its gaps are usually too narrow, and its spin splittings have had only one test against measurement (Sakano et al., arXiv:1205.3005)."}, "notes": ["The bands, and so the gap, were made self-consistent with spin–orbit coupling, with no atom moved.", "The crystal has an inversion, which with time reversal keeps every level twofold, so no band's spins are split.", "The remaining notes are on the crystal's structure and ground state.", "The gap of a halide in r²SCAN+rVV10 is typically 25 to 35% too narrow, by our tests."], "structure": {"cell": {"a": 4.438, "b": 5.489, "c": 24.918}, "sites": [["Cs", "4i", 0, 0, 0.3902], ["Na", "2a", 0, 0, 0], ["Na", "4i", 0, 0, 0.2156], ["Cl", "2d", 0.5, 0, 0.5], ["Cl", "4i", 0, 0, 0.1077], ["Cl", "4j", 0.5, 0, 0.2781]], "relaxed_in": "r²SCAN+rVV10", "starting_structure": "a calculated one from the Open Quantum Materials Database"}, "values": {"r²SCAN_gap_without_the_coupling_eV": 5.06, "r²SCAN_gap_with_the_coupling_eV": 5.03, "valence_top_at": "Γ", "conduction_bottom_at": "Γ", "valence_spin_splitting_meV": 0, "valence_spin_splitting_coefficient_α_eV_Å": 0, "conduction_spin_splitting_meV": 0, "conduction_spin_splitting_coefficient_α_eV_Å": 0}, "ground_state": {"method": "r²SCAN+rVV10", "program": "dft", "energy_above_hull_meV_per_atom": 61, "magnetic_order": "none"}, "notes_on_the_results": {"notes": ["Without the coupling, neither edge is a threefold level that lies clear of the other bands, so no split-off energy is given."]}, "run_times": {"this_property": ["r²SCAN single point, 2 runs (10 atoms): 11 s (35 k-points) and 21 s (144 k-points) on 4 vCPUs (Intel Xeon).", "r²SCAN single point with band energies, 2 runs (10 atoms, 35 k-points): 19 s (bands at 29 k-points) and 37 s (bands at 54 k-points) on 4 vCPUs (Intel Xeon).", "r²SCAN+SOC single point with band energies (10 atoms, 35 k-points, with a search for the band edges over many further k-points): 11 s on 16 vCPUs (Intel Xeon).", "Together these used 8.8 vCPU-minutes."]}}